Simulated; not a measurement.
{"title": "A matched pair for the selective deposition of Ru: RuO₄, with OctPO₃H₂ as the inhibitor, on Cu(111) and on SiOCH", "precursor": "RuO₄ [ruthenium tetroxide]", "inhibitor": "OctPO₃H₂ [octylphosphonic acid]", "co-reactant": "H₂ [hydrogen]", "series": ["Selective deposition: RuO₄ [ruthenium tetroxide], after each inhibitor, on two surfaces. The first is bare Cu(111), and the second is methylated amorphous SiO₂ (a model of SiOCH), with 2.8 Si–CH₃ and 1.4 OH per nm²"], "method": "Plane-wave PAW DFT, on periodic slabs. Learned potentials quenched any glass and proposed the poses and paths, and r²SCAN+rVV10 refined the lowest, so it gives the structures, bond lengths and charges. The other functionals' energies are single points on those structures, with hybrids only where the slab has a gap. A lower pose or path may exist, and only a few sorts of first reaction were searched. On a layer those were up to three sorts at what is left of the surface, and one attack on the inhibitor.", "known_errors": "Such calculations failed our test of whether they predict a measured selectivity. A kinetic rule, which we fixed beforehand, turned their energies into a call of growth on one surface, on the other, or with no selectivity. It was right for 22 of 50 published cases (44%), where always saying “no selectivity” is right for 25. Of the 25 selective cases it got 6 and had 3 backwards, and it called 9 of the other 25 selective. Where all the functionals agreed it was right for 19 of 38. On 24 further cases it got 11, as does that same guess. This tests the slabs, the energies and that rule together, and says nothing of any one energy's accuracy. The simpler comparisons of rates that are given here weren't tested themselves, and neither they nor the methods' agreement should be read as a forecast of whether or where a film grows. Each surface is one small, ideal patch, which is taken to stay as it is. A rate is that of the most reactive site that was found, however scarce, so a face with few such sites can seem as reactive as one with many. Steps, grain boundaries, dirt, later reactions, the precursor's decomposition in the gas and the growth of nuclei are left out, so a ratio of first steps' rates isn't a film's selectivity. This method's transition states missed our check against measurements: r²SCAN+rVV10 put 18 of 19, mostly of small molecules on silicon and metals, lower against the gas than experiments do, and was off by 0.38 eV on average (76% of their mean size, or 3.7 decades in a rate at 250 °C), and rev-vdW-DF2 by 0.30 eV (59%). A second check judged r²SCAN+rVV10's mean errors by pass marks that we fixed beforehand. Its measurements are mostly of small molecules, and its desorptions mostly of weakly bound ones, near 200 K. The 55 free-energy barriers to desorption from metals were 22% off, mostly too high, which passes, but is no better than guessing one value for all (rev-vdW-DF2 was 30% off, mostly too low, and misses). Without Au and Ag r²SCAN+rVV10's error is 32%, which would miss. The 31 on bare oxides and graphite were 18% off, which passes (rev-vdW-DF2 was 29% off, and misses). The 20 prefactors of desorption were 1.5 decades off, mostly too high, which only just passes, but is no better than guessing one value for all. The 16 free-energy barriers to a first reaction on metals were 26% off, mostly too low, which misses (rev-vdW-DF2 was 26% off, mostly too low, and misses). The 14 free-energy barriers to a layer's decomposition on metals were 51% off, mostly too high, which misses, and is no better than guessing one value for all (rev-vdW-DF2 was 50% off, and misses). The worst was four times too high, in a perfect layer that left its fragments no free site, and 3 more layers gave no value. The 10 chances that a precursor reacts at a collision were 4.2 decades off, too high in 8, which misses, and is no better than guessing one value for all (rev-vdW-DF2 was 4.0 decades off, too high in 8, and misses). About half of those references are our estimates from the dose that saturates a face, whereas the calculation is for its best site. The 12 chances that H₂ or CH₄ reacts at a collision with a metal were 1.6 decades off, too high in 12, which passes (rev-vdW-DF2 was 1.0 decades off, too high in 10, and passes). The 43 full layers' densities were 27% off, which misses. On metals the outcome was right for 42 of 43 molecules that react on heating, and 18 of 27 that leave whole, which misses. Another 5 of its slowest cases hadn't ended. No rate was checked for a precursor of Mo, Ru or Hf, on a native oxide, or for any precursor on a layer. The SiOCH slab may not be in its lowest form. ", "definitions": "Energies are electronic ones, in eV, with no zero-point term. A binding energy, a top and a reaction energy count from the surface and the molecule apart, and are negative where they lie lower. A reaction's top is its highest saddle, or what stands in for one, and its products may lie higher still. Its barrier is that top above the whole molecule's bound state, as it's given. No barrier was searched between that state and the gas or a path's start, so the desorption barrier is taken as the binding's size. A reaction's values are those of the site where its path was followed, and its product may lie lower at another. A table of the fastest reaction's rates takes each method's own fastest at each temperature. But on a layer each reaction's way in from the gas was followed too, and gives the top where it's the harder step. A layer's loss counts from the intact layer, with any co-reactant apart. It's that of one of the better-held molecules, so a weaker one may go sooner, and the last ones later. A method that has no value for it is given r²SCAN+rVV10's in the fates. Those and the uptakes are a freshly dosed layer's, before any co-reactant. A star marks what is bound to the surface, and ·H a molecule or ligand that has taken up a hydrogen.", "rates": {"about": "Rates are by transition-state theory, from each named method's energies on r²SCAN+rVV10's structures, with a value for each temperature. The spread is the range of the methods' logarithms. rev-vdW-DF2 and optB88-vdW are close kin, so their agreement shows little. Gases are ideal, with their translation, rigid rotation, symmetry number and spin. Calculated vibrations are r²SCAN+rVV10's harmonic ones, of the whole molecule and of the surface's light atoms that it engages. A small imaginary one counts as real, and any under 50 cm⁻¹ is raised to that. Vibrations from the clean face are r²SCAN+rVV10's harmonic ones for the same sort of state without the inhibitor, so they leave out any entropy that crowding takes. Estimated vibrations come from a rule of ours, which turns a gas's rigid motions into soft vibrations and is fitted to calculated ones, so their prefactors are only typical ones. On 919 calculated states, most of them outside that fit, it misses the free energy's thermal part by 12% on average (about 13-fold in a rate at 280 °C), and by far more with bulky ligands, so it's shifted to match a like calculated state where there is one. Every site is taken to cover 0.2 nm², to match the calculated one, to ignore its neighbours and to trap each molecule that strikes it while it's empty. Desorption follows from that by detailed balance. “At once” marks a constant over kT/h, about 10¹³ s⁻¹, where this theory fails and no spread is given. A reaction's rate is how fast an unreacted site is converted for good, if that were its only reaction. A product can fall back until its by-product leaves, or until a further step uses it up, which is assumed to take a second. Only the time that a site spends unreacted is counted, unless a reaction's note says otherwise, so a rate can exceed that step's. A layer's group that leaves as a molecule counts as lost only once it's in the gas. An H atom that splits off an arriving molecule on a metal is assumed not to return. The rate includes the wait for a molecule, so it can't exceed the collisions, and methods that all reach that limit may still differ on the barrier. Tunnelling, other conformers and a weakly bound molecule's free gliding are left out, so the spread isn't the whole error. These are single steps on an ideal face, and not rates of growth.", "celsius": [150, 250, 350], "pressures_Pa": {"precursor": 10, "inhibitor": 100, "co-reactant": 100}}, "surfaces": {"Cu(111)": {"is": "bare Cu(111)", "work_function_eV": {"r²SCAN+rVV10": 4.93}}, "SiOCH": {"is": "methylated amorphous SiO₂ (a model of SiOCH), with 2.8 Si–CH₃ and 1.4 OH per nm²", "note": "This is one patch of 1.5 nm² of one glass, whose sites differ from each other and from other patches'. It has strained small rings, and hollows about 5 Å deep. Its methyls are all on top, where a real low-k film also has them inside, and often pores.", "slab's_band_edges_from_the_vacuum_eV": {"r²SCAN+rVV10": {"highest_filled": -7.73, "lowest_empty": -1.43}, "HSE06-D3(BJ)": {"highest_filled": -8.57}}}}, "precursor_on_the_clean_surfaces": {"Cu(111)": {"cell": "0.88 nm², 64 atoms before the gas, 4×4 k-points and 540 eV", "whole_molecule": {"held_by": "9 bonds between its O and the face's Cu and 1 bond between its Ru and the face's Cu", "shortest_distances_Å": {"its O to the face's Cu": 1.97, "its Ru to the face's Cu": 2.66}, "its_most_stretched_bond": "Ru–O, by 14%", "bader_charge_of_the_bound_molecule_e": -1.94, "binding_energy_eV": {"r²SCAN+rVV10": -3.62, "rev-vdW-DF2": -2.58, "optB88-vdW": -2.7, "spread": "1.04 eV (29%)"}, "vibrations": "calculated", "desorption": {"log10_prefactor_per_second_at_250_C": 16.9, "log10_rate_constant_per_second": {"r²SCAN+rVV10": [-25.5, -17.4, -11.9], "rev-vdW-DF2": [-13.1, -7.3, -3.5], "optB88-vdW": [-14.5, -8.4, -4.4], "spread": [12.4, 10.1, 8.4]}}}, "fastest_reaction_by_r²SCAN+rVV10_at_250_C": {"equation": "RuO₄ → RuO₃* + O*", "doubts": ["Some of these results are doubtful; see the notes after them."], "sort": "scission of its Ru–O bond", "lengths_at_its_top_Å": {"Ru–O, parting": 2.71}, "bader_charge_of_the_gas's_atoms_at_its_end_e": -2.28, "reaction_energy_eV": {"r²SCAN+rVV10": -3.31, "rev-vdW-DF2": -2.19, "optB88-vdW": -2.28, "spread": "1.12 eV (34%)"}, "vibrations": "calculated", "log10_prefactor_per_second_at_250_C": 13.0, "notes_on_the_results": {"doubts": ["By r²SCAN+rVV10 at 250 °C its product mostly falls back, so its rate rests on the assumed further step, and would be higher if that is quicker, as when its parts move apart on the metal or one of them desorbs.", "One of its bonds parts where no saddle was located, so its saddle is that of another stage.", "Its reaction energy is that of a lower form of the product, to which no way was calculated."]}}}, "SiOCH": {"cell": "1.45 nm², 109 atoms before the gas, 1×1 k-points and 540 eV", "doubts": ["Some of these results are doubtful; see the notes after them."], "whole_molecule": {"held_by": "1 hydrogen bond between its O and the face's H", "shortest_distances_Å": {"its O to the face's H": 2.04}, "bader_charge_of_the_bound_molecule_e": -0.03, "binding_energy_eV": {"r²SCAN+rVV10": -0.6, "rev-vdW-DF2": -0.48, "optB88-vdW": -0.69, "HSE06-D3(BJ)": -0.7, "ωB97M-V": -0.58, "spread": "0.22 eV (37%)"}, "vibrations": "calculated", "desorption": {"log10_prefactor_per_second_at_250_C": 15.4, "log10_rate_constant_per_second": {"r²SCAN+rVV10": [9.5, 10.7, 11.4], "rev-vdW-DF2": [11.0, 11.9, 12.5], "optB88-vdW": [8.5, 9.8, 10.7], "HSE06-D3(BJ)": [8.4, 9.8, 10.6], "ωB97M-V": [9.8, 10.9, 11.6], "spread": [2.6, 2.1, 1.9]}}}, "fastest_reaction_by_r²SCAN+rVV10_at_250_C": {"equation": "C–H* + RuO₄ → C–(RuO₄·H)*", "doubts": ["Some of these results are doubtful; see the notes after them."], "sort": "addition of the face's C–H to two of its oxo ligands", "lengths_at_its_top_Å": {"C–H, parting": 1.49, "H–O, forming": 1.12, "O–C, forming": 2.27}, "bader_charge_of_the_gas's_atoms_at_its_end_e": -1.21, "reaction_energy_eV": {"r²SCAN+rVV10": -1.36, "rev-vdW-DF2": -1.07, "optB88-vdW": -1.23, "HSE06-D3(BJ)": -2.16, "ωB97M-V": -2.54, "spread": "1.47 eV (108%)"}, "vibrations": "calculated", "log10_prefactor_per_second_at_250_C": 11.5, "notes_on_the_results": {"doubts": ["Its reaction energy is that of a lower form of the product, to which no way was calculated."]}}, "other_reactions": [{"equation": "O–H* + RuO₄ → O–RuO₃(OH)*", "r²SCAN+rVV10": {"reaction_energy_eV": 0.54}, "notes_on_the_results": {"doubts": ["At 250 °C its product mostly falls back."]}}], "notes_on_the_results": {"doubts": ["The search for poses also met a reacted state at about -1.7 eV in r²SCAN+rVV10, below the bound molecule and every product on the surface that is given. No path to it is given, so the molecule may be held more firmly than these values and rates suggest."]}}}, "inhibitor_on_the_clean_surfaces": {"Cu(111)": {"cell": "1.48 nm², 108 atoms before the gas, 3×3 k-points and 540 eV", "doubts": ["Some of these results are doubtful; see the notes after them."], "whole_molecule": {"held_by": "1 bond between its O and the face's Cu", "shortest_distances_Å": {"its O to the face's Cu": 2.02}, "bader_charge_of_the_bound_molecule_e": -0.09, "binding_energy_eV": {"r²SCAN+rVV10": -1.86, "rev-vdW-DF2": -1.43, "optB88-vdW": -1.69, "spread": "0.43 eV (23%)"}, "vibrations": "calculated", "desorption": {"log10_prefactor_per_second_at_250_C": 20.1, "log10_rate_constant_per_second": {"r²SCAN+rVV10": [-1.8, 2.4, 5.3], "rev-vdW-DF2": [3.3, 6.6, 8.7], "optB88-vdW": [0.3, 4.1, 6.7], "spread": [5.1, 4.2, 3.4]}}}, "fastest_reaction_by_r²SCAN+rVV10_at_250_C": {"equation": "OctPO₃H₂ → C₈H₁₈O₃P* + H*, by O–H scission", "doubts": ["Some of these results are doubtful; see the notes after them."], "sort": "scission of its O–H bond", "lengths_at_its_top_Å": {"O–H, parting": 1.39}, "bader_charge_of_the_gas's_atoms_at_its_end_e": -1.04, "vibrations": "calculated", "log10_prefactor_per_second_at_250_C": 13.4, "notes_on_the_results": {"doubts": ["By r²SCAN+rVV10 at 250 °C its H could return within a second, so its rate holds only if that H is carried off.", "On its path the molecule comes near its periodic image, so the values include that contact.", "Its reaction energy is that of a lower form of the product, to which no way was calculated."]}}, "other_reactions": [{"equation": "OctPO₃H₂ → C₈H₁₈O₃P* + H*, by C–H scission", "doubts": ["Some of these results are doubtful; see the notes after them."], "notes_on_the_results": {"doubts": ["On its path the molecule comes near its periodic image, so the values include that contact."]}}], "notes_on_the_results": {"doubts": ["The bound molecule comes within 2.1 Å of its periodic image, so its energy includes that contact."]}}, "SiOCH": {"cell": "2.90 nm², 218 atoms before the gas, 1×1 k-points and 540 eV", "whole_molecule": {"held_by": "1 hydrogen bond between its O and the face's H and 2 hydrogen bonds between its H and the face's O", "shortest_distances_Å": {"its O to the face's H": 1.67, "its H to the face's O": 1.79}, "bader_charge_of_the_bound_molecule_e": 0.0, "binding_energy_eV": {"r²SCAN+rVV10": -1.48, "rev-vdW-DF2": -1.38, "optB88-vdW": -1.74, "HSE06-D3(BJ)": -1.61, "ωB97M-V": -1.52, "spread": "0.36 eV (24%)"}, "vibrations": "calculated", "desorption": {"log10_prefactor_per_second_at_250_C": 20.8, "log10_rate_constant_per_second": {"r²SCAN+rVV10": [4.2, 7.4, 9.6], "rev-vdW-DF2": [5.4, 8.4, 10.4], "optB88-vdW": [1.2, 5.0, 7.5], "HSE06-D3(BJ)": [2.7, 6.1, 8.5], "ωB97M-V": [3.8, 7.1, 9.3], "spread": [4.2, 3.4, 2.9]}}}, "fastest_reaction_by_r²SCAN+rVV10_at_250_C": {"equation": "OH* + OctPO₃H₂ → C₈H₁₈O₃P* + H₂O", "sort": "condensation of its O–H with the face's O–H group", "lengths_at_its_top_Å": {"O–H, parting": 1.61, "Si–O, parting": 2.24, "H–O, forming": 1.0, "Si–O, forming": 1.68}, "reaction_energy_with_the_by_product_in_the_gas_eV": {"r²SCAN+rVV10": -0.49, "rev-vdW-DF2": -0.42, "optB88-vdW": -0.69, "HSE06-D3(BJ)": -0.61, "ωB97M-V": -0.59, "spread": "0.27 eV (55%)"}, "desorption_barrier_of_the_by_product_eV": {"r²SCAN+rVV10": 0.52, "rev-vdW-DF2": 0.45, "optB88-vdW": 0.52, "HSE06-D3(BJ)": 0.47, "ωB97M-V": 0.49, "spread": "0.07 eV (13%)"}, "vibrations": "calculated", "log10_prefactor_per_second_at_250_C": 11.6}, "other_reactions": [{"equation": "OctPO₃H₂ → C₈H₁₈O₃P* + H*, by O–H scission, opening one of the face's Si–O bonds", "doubts": ["Some of these results are doubtful; see the notes after them."], "notes_on_the_results": {"doubts": ["At 250 °C its product mostly falls back.", "Its reaction energy is that of a lower form of the product, to which no way was calculated."]}}]}}, "inhibitor_layers": {"Cu(111)": {"form": "a layer of PC₈H₁₈O₃ from OctPO₃H₂, held by O–Cu bonds (OctPO₃H₂ → PC₈H₁₈O₃* + ½ H₂)", "molecules_in_the_cell": 8, "molecules_per_nm2": 5.4, "height_Å": 13.2, "bonds_to_the_face": {"O–Cu": {"for_each_molecule": 2.2, "mean_Å": 2.08}}, "share_of_the_face_hidden_from_above": 1.0, "widest_opening_from_above_Å": 0.0, "widest_opening_with_one_missing_Å": 0.4, "energy_of_adding_the_first_eV": {"r²SCAN+rVV10": -1.92, "rev-vdW-DF2": -1.31, "optB88-vdW": -1.59, "spread": "0.61 eV (32%)"}, "loss_by_heat": {"equation": "2 PC₈H₁₈O₃* → PC₈H₁₈O₂* + PC₈H₁₇O₃* + HO*", "doubts": ["An acid's layer on a metal may also decompose by C–H scission, which wasn't searched, and so may go far sooner than this.", "Some of these results are doubtful; see the notes after them."], "reaction_energy_eV": {"r²SCAN+rVV10": 2.03, "rev-vdW-DF2": 2.17, "optB88-vdW": 2.22, "spread": "0.19 eV (9%)"}, "vibrations": "calculated and estimated", "log10_rate_of_crossing_its_top_per_molecule_per_second": {"r²SCAN+rVV10": [-17.4, -11.5, -7.5], "rev-vdW-DF2": [-17.2, -11.3, -7.4], "optB88-vdW": [-18.2, -12.2, -8.1], "spread": [1.0, 0.9, 0.7]}, "notes_on_the_results": {"doubts": ["By r²SCAN+rVV10 at 250 °C its product mostly falls back, so its rate of crossing is an upper limit on its decomposing by this path.", "In 2 PC₈H₁₈O₃* → PC₈H₁₈O₂* + PC₈H₁₇O₃* + HO* nothing was followed to the gas. Its products lie where the path ended, which may be far above their lowest places. So the molecule may decompose nearly as fast as it crosses that top.", "At the top of C₈H₁₈O₃P* → C₈H₁₇* + HO₃P* one of the face's Cu atoms is pulled 2.3 Å out of it. The top's energy includes that, so it isn't the reaction's on a flat face."]}}, "loss_by_H₂": {"equation": "C₈H₁₈O₃P* + H₂ → OctPO₃H₂ + H*", "doubts": ["Some of these results are doubtful; see the notes after them."], "reaction_energy_with_the_by_product_in_the_gas_eV": {"r²SCAN+rVV10": 1.65, "rev-vdW-DF2": 1.17, "optB88-vdW": 1.86, "spread": "0.69 eV (42%)"}, "vibrations": "calculated", "log10_rate_per_molecule_per_second": {"r²SCAN+rVV10": [-7.5, -5.2, -3.8], "rev-vdW-DF2": [-8.0, -5.8, -4.3], "optB88-vdW": [-9.6, -6.5, -4.9], "spread": [2.1, 1.3, 1.1]}, "notes_on_the_results": {"doubts": ["This is of H₂'s binding. No bound state of the whole molecule was found.", "The layer is crowded, in that its weakest molecule gains 0.4 eV less than a lone one in r²SCAN+rVV10. Any one molecule's loss can relieve that, so a fast loss may only thin the layer."]}}}, "SiOCH": {"form": "a layer of PC₈H₁₈O₃ from OctPO₃H₂, held by O–Si bonds, in place of some of the face's OH (OctPO₃H₂ + OH* → PC₈H₁₈O₃* + H₂O)", "doubts": ["Some of these results are doubtful; see the notes after them."], "molecules_in_the_cell": 1, "molecules_per_nm2": 0.7, "height_Å": 3.7, "bonds_to_the_face": {"O–Si": {"for_each_molecule": 1.0, "mean_Å": 1.63}}, "share_of_the_face_hidden_from_above": 0.41, "widest_opening_from_above_Å": 6.8, "face's_protons_left_in_the_cell": {"O–H": 1}, "energy_of_adding_the_first_eV": {"r²SCAN+rVV10": -0.68, "rev-vdW-DF2": -0.6, "optB88-vdW": -0.91, "HSE06-D3(BJ)": -0.8, "ωB97M-V": -0.79, "spread": "0.31 eV (46%)"}, "loss_by_H₂": {"equation": "C₈H₁₈O₃P* + H₂ → OctPO₃H₂ + H*", "doubts": ["Some of these results are doubtful; see the notes after them."], "reaction_energy_with_the_by_product_in_the_gas_eV": {"r²SCAN+rVV10": 1.77, "rev-vdW-DF2": 1.59, "optB88-vdW": 1.95, "HSE06-D3(BJ)": 1.75, "ωB97M-V": 1.81, "spread": "0.36 eV (20%)"}, "vibrations": "calculated", "log10_rate_per_molecule_per_second": {"r²SCAN+rVV10": [-13.8, -10.5, -8.2], "rev-vdW-DF2": [-13.2, -9.9, -7.7], "optB88-vdW": [-14.1, -10.7, -8.4], "HSE06-D3(BJ)": [-12.9, -9.7, -7.5], "ωB97M-V": [-15.4, -11.8, -9.3], "spread": [2.5, 2.1, 1.8]}, "notes_on_the_results": {"doubts": ["On its path the molecule comes near its periodic image, so the values include that contact."]}}, "notes_on_the_results": {"doubts": ["The layer that we call full hides 41% of the face, not counting the face's own groups, and has an opening 6.8 Å wide. Molecules in another form might fill that."]}}}, "precursor_on_a_full_layer": {"Cu(111)": {"cell": "1.48 nm², with 348 atoms in the slab and its layer, 2×2 k-points and a cutoff of 540 eV", "whole_molecule": {"held_by": "no bond or hydrogen bond, going by distances", "shortest_distances_Å": {"its Ru to an inhibitor's H": 3.02}, "height_of_its_Ru_above_the_undisturbed_layer's_highest_heavy_atom_Å": 1.6, "bader_charge_of_the_bound_molecule_e": -0.29, "binding_energy_eV": {"r²SCAN+rVV10": -0.5, "rev-vdW-DF2": -0.32, "optB88-vdW": -0.44, "spread": "0.18 eV (36%)"}, "vibrations": "estimated", "desorption": {"log10_prefactor_per_second_at_250_C": 15.4, "log10_rate_constant_per_second": {"r²SCAN+rVV10": [10.8, 11.7, 12.3], "rev-vdW-DF2": [12.9, "at once", "at once"], "optB88-vdW": [11.4, 12.2, 12.7], "spread": [2.1, null, null]}}}, "fastest_reaction_by_r²SCAN+rVV10_at_250_C": {"equation": "[C₈H₁₇O₃P]H* + RuO₄ → [C₈H₁₇O₃P]ORuO₂(OH)*, where the inhibitor's group is in square brackets", "sort": "an attack at a C–H bond of the inhibitor's, whose carbon is bonded to C", "lengths_at_its_top_Å": {"C–H, parting": 1.42, "H–O, forming": 1.15, "C–O, forming": 2.41}, "reaction_energy_eV": {"rev-vdW-DF2": -0.91, "optB88-vdW": -1.02}, "vibrations": "estimated", "log10_prefactor_per_second_at_250_C": 11.6}, "other_reactions": [{"equation": "RuO₄ → RuO₃* + O*", "doubts": ["Some of these results are doubtful; see the notes after them."], "r²SCAN+rVV10": {"reaction_energy_eV": -0.15}, "notes_on_the_results": {"doubts": ["At 250 °C its product mostly falls back.", "The search moved inhibitors by up to 2.8 Å across the face, and the energies include that. No barrier to those moves was calculated, so the layer may block more than this shows."]}}]}, "SiOCH": {"cell": "1.45 nm², with 137 atoms in the slab and its layer, 1×1 k-points and a cutoff of 540 eV", "not_searched": ["The clean face's reaction O–H* + RuO₄ → O–RuO₃(OH)* wasn't searched here."], "whole_molecule": {"held_by": "no bond or hydrogen bond, going by distances", "shortest_distances_Å": {"its O to the face's Si": 3.18}, "height_of_its_Ru_above_the_undisturbed_layer's_highest_heavy_atom_Å": -2.2, "bader_charge_of_the_bound_molecule_e": -0.05, "binding_energy_eV": {"r²SCAN+rVV10": -0.51, "rev-vdW-DF2": -0.29, "optB88-vdW": -0.49, "HSE06-D3(BJ)": -0.49, "ωB97M-V": -0.49, "spread": "0.22 eV (43%)"}, "vibrations": "estimated", "desorption": {"log10_prefactor_per_second_at_250_C": 15.4, "log10_rate_constant_per_second": {"r²SCAN+rVV10": [10.6, 11.6, 12.2], "rev-vdW-DF2": ["at once", "at once", "at once"], "optB88-vdW": [10.9, 11.8, 12.4], "HSE06-D3(BJ)": [10.8, 11.7, 12.3], "ωB97M-V": [10.9, 11.8, 12.3]}}}, "fastest_reaction_by_r²SCAN+rVV10_at_250_C": {"equation": "[C₈H₁₇O₃P]H* + RuO₄ → [C₈H₁₇O₃P]ORuO₂(OH)*, where the inhibitor's group is in square brackets", "sort": "an attack at a C–H bond of the inhibitor's, whose carbon is bonded to C", "lengths_at_its_top_Å": {"C–H, parting": 1.36, "H–O, forming": 1.22, "C–O, forming": 2.6}, "reaction_energy_eV": {"r²SCAN+rVV10": -1.53, "rev-vdW-DF2": -1.27, "optB88-vdW": -1.33, "HSE06-D3(BJ)": -2.29, "ωB97M-V": -2.71, "spread": "1.44 eV (94%)"}, "vibrations": "calculated and estimated", "log10_prefactor_per_second_at_250_C": 12.3}, "other_reactions": [{"equation": "C–H* + RuO₄ → C–(RuO₄·H)*", "doubts": ["Some of these results are doubtful; see the notes after them."], "r²SCAN+rVV10": {"reaction_energy_eV": -0.99}, "notes_on_the_results": {"doubts": ["Its saddle wasn't followed down to the reactants and the products."]}}]}}, "precursor_on_a_layer_with_one_molecule_missing": {"Cu(111)": {"cell": "1.48 nm², with 318 atoms in the slab and its layer, 2×2 k-points and a cutoff of 540 eV", "not_searched": ["The products of scission of its Ru–O bond didn't keep their bonds as DFT relaxed them."], "whole_molecule": {"held_by": "no bond or hydrogen bond, going by distances", "shortest_distances_Å": {"its Ru to an inhibitor's H": 3.1}, "height_of_its_Ru_above_the_undisturbed_layer's_highest_heavy_atom_Å": 1.6, "bader_charge_of_the_bound_molecule_e": -0.3, "binding_energy_eV": {"r²SCAN+rVV10": -0.61, "rev-vdW-DF2": -0.45, "optB88-vdW": -0.57, "spread": "0.16 eV (26%)"}, "vibrations": "estimated", "desorption": {"log10_prefactor_per_second_at_250_C": 15.4, "log10_rate_constant_per_second": {"r²SCAN+rVV10": [9.4, 10.6, 11.3], "rev-vdW-DF2": [11.4, 12.2, 12.7], "optB88-vdW": [9.9, 11.0, 11.7], "spread": [2.0, 1.6, 1.4]}}}, "notes_on_the_results": {"doubts": ["The whole precursor binds more strongly once it has entered between the inhibitors, which is listed as a reaction.", "The search met a form of the layer that lies 0.40 eV below the one that it was given, and its energies count from that."]}}, "SiOCH": "The cell holds one molecule, so this is the clean surface."}, "comparison": {"about": "These are calculated steps on ideal slabs, and no forecast of whether or where a film grows, even where the methods agree. A rule that we built on such steps called 22 of 50 published cases of selective deposition rightly (44%), where always saying “no selectivity” gets 25. What follows comes from the same states as the rates above. The precursor's uptake is how often an empty site gains it for at least a second. Where the bound molecule stays that long, every collision is assumed to count, less any that a calculated saddle before that state turns back. Otherwise it's the collisions times the chance of its likeliest reaction that leaves its central atom there. It has a range where a product can fall back or carry that atom off, or where the whole molecule, if it ignored its neighbours, would fill most sites but leaves within a second, as the further step that uses that state up takes a second or no time. Where r²SCAN+rVV10 has a by-product leave within that second, its calculated exit is the further step, and gives no range. By our own criterion the inhibitor stays where a lone molecule takes the layer's form within 100 s at 100 Pa, and then can't return to the gas within a second. A form that loses an H to a metal, or an acidic one to a bare metallic nitride's N or a metal's adsorbed O (whose hop to the metal is assumed), stays instead unless it's over 0.2 eV uphill in free energy, with that H adsorbed or gone as H₂ at 0.1 Pa, and always where we lack the H's energy. The layer is then taken to be complete, unless heat removes one of its molecules, or takes one over the top of a scission on a metal (other than a β hydrogen's), within a second, which may only thin it, and the precursor then has no rate. Nor has it where a form that wouldn't last crosses such a top, or loses one of two fragments other than H, sooner than it returns to the gas. Otherwise, where no form stays the surface is taken to be clean, though a few molecules may still break there, and where only another form does, whose layer wasn't calculated, the precursor has no rate. A layer is full by our own cut-off on what a further molecule gains, and a missing molecule's site is as it was before the inhibitor came. Further bonds, cross-links and reactions of a molecule's leftover ligands are left out, and only a few sorts of loss were searched. A form that has given off a by-product is assumed not to return, though on a hydroxylated oxide it might, by taking a neighbouring OH's proton.", "the_inhibitor's_fate": {"Cu(111)": {"note": "These leave out a possible way of decomposing, which wasn't searched.", "r²SCAN+rVV10": ["stays", "stays", "stays"], "rev-vdW-DF2": ["stays", "stays", "stays"], "optB88-vdW": ["stays", "stays", "stays"]}, "SiOCH": {"note": "These leave out its decomposition, which has no calculated rate.", "r²SCAN+rVV10": ["stays", "stays", "stays"], "rev-vdW-DF2": ["stays", "stays", "stays"], "optB88-vdW": ["stays", "stays", "stays"], "HSE06-D3(BJ)": ["stays", "stays", "stays"], "ωB97M-V": ["stays", "stays", "stays"]}}, "log10_of_the_precursor's_uptake_on_Cu(111)_over_that_on_SiOCH": {"without the inhibitor": {"r²SCAN+rVV10": [13.2, 11.5, 10.2], "rev-vdW-DF2": [13.8, 11.9, 10.6], "optB88-vdW": [12.0, 10.5, 9.5], "spread": [1.8, 1.4, 1.1]}}, "at_250_C": {"the inhibitor": "By r²SCAN+rVV10, on Cu(111) the inhibitor stays, and on SiOCH it stays. On Cu(111) the layer may decompose far sooner than calculated, by a scission that wasn't searched. On SiOCH the layer that we call full hides only 41% of the face, not counting any groups of the face's own. On SiOCH no rate is given for the layer's loss by heat.", "without the inhibitor": "By r²SCAN+rVV10, on Cu(111) the precursor binds by 3.6 eV and stays, and is assumed to be taken up at every collision, which is an upper limit, as any barrier on its way in is left out. On SiOCH the precursor is taken up by reacting (C–H* + RuO₄ → C–(RuO₄·H)*), at about 10^-7 s⁻¹. On SiOCH a reaction whose path wasn't found could be faster. Its calculated uptake is at least tenfold faster on Cu(111) by all 3 methods."}}, "run_times": {"about": "Measured hours of all the calculations that this pair draws on, most of which other records share. A card is a GPU.", "programs": ["dft", "dft", "PET-MAD-S 1.6.0", "dft-python", "simple-dftd3 1.7"], "r²SCAN+rVV10": {"core_hours": 4369.19}, "rev-vdW-DF2": {"core_hours": 487.01}, "optB88-vdW": {"core_hours": 494.82}, "HSE06-D3(BJ)": {"core_hours": 114.14, "card_hours": 0.05}, "ωB97M-V": {"core_hours": 309.88, "card_hours": 0.1}, "searches, and other runs": {"core_hours": 1455.31, "card_hours": 0.31}}}